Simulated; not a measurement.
{"material": "amorphous Hf₀.₆Dy₀.₄O₁.₈ on 4H-SiC", "family": "amorphous insulators on GaN and silicon carbide", "design": {"channel": "4H-SiC", "host": "Hf", "guest": "Dy", "share": 0.4, "nitrogen": 0}, "what": "one periodic stack of amorphous Hf₀.₆Dy₀.₄O₁.₈ and 4H-SiC(0001), with two interfaces", "formula": "Dy14Hf21C120H24O75Si120", "method": "Quenched from the melt with the learned potential PET-MAD, and partly relaxed in r²SCAN (our DFT code) with the channel's inner planes held. The barriers use this stack's line-up, HSE06 edges for the channel, and dielectric-dependent PBE0 edges for the vibrating glass. The channel is two mirrored halves, whose backs are capped with hydrogen and face each other across a gap.", "check_against_measurements": {"summary": "Barriers for holes were compared with 18 photoemission values from three groups, mostly of simple oxides on GaN. A change of insulator within one group's values was 0.63 eV off, against 1.03 eV for predicting no change, but among the metal oxides alone it was hardly better than predicting no change. Barriers for electrons failed the same check (1.6 eV off, no better than no change), and oxynitrides, the interface's own dipole and the other properties are unchecked.", "properties": {"barrier for holes": {"bar": "missed, with an error in a change of 0.63 eV, where 0.5 was allowed and predicting no change gives 1.03", "least_change_taken_as_resolved": "0.65 eV"}}, "failed": {"barrier for electrons": "an error in a change of 1.63 eV, against a bar of 0.50 and 1.60 for predicting no change"}}, "known_limit": "Against 12 measured cases on GaN and SiC, ten of this method's conduction edges were within about 0.8 eV, as often high as low. MgO's was about 3 eV too low, and that of an oxide of Al and Ti 1.5 eV too high. So a change in the barrier for electrons between insulators was no better than predicting none. Where our DFT code holds a lanthanide's 4f shell in the core, it uses pslibrary's PAW files with an added f projector. That projector was set by agreement with VASP, so a repeat in VASP isn't wholly independent.", "caveats": ["The learned potential treated Dy as Y. DFT has Dy with its 4f shell in the core, so the edges leave out any 4f levels.", "By our own rule, a cell is partly crystallised if its cations' strongest Bragg peak is over half a perfect crystal's. Glassy ones have 0.15 to 0.4 of it, and some lie between.", "The hybrid's gaps of these glasses can miss those of real films by about 2 eV either way. Silica's is 9.9 eV against a measured 8.9 (Afanas'ev and Stesmans, 2000), and MgO's barriers on GaN are 2.3 eV for holes and 0.1 for electrons, against a measured 1.2 and 2.8 (Supardan and colleagues, 2019)."], "against_photoemission": "This very pair wasn't compared. In the check's HfO₂ on 4H-SiC, the insulator's conduction edge over the channel's valence edge is 0.23 eV above one group's measured value, and the barrier for holes is 0.57 eV above one group's measured value. This design may miss by another amount.", "quench_ps": 13.8, "partly_crystallised": false, "strongest_bragg_peak_of_the_cations": 0.391, "barriers_ev": {"electrons": 0.537, "holes": 2.426}, "r2scan_gap_at_one_k_point_ev": 2.301, "largest_force_left_ev_angstrom": 0.052, "structure_from_learned_potential": {"lattice_angstrom": [[9.228, 5.328, 0.0], [-9.228, 5.328, 0.0], [0.0, 0.0, 46.165]], "sites_fractional": [["Si", 0.003, 0.4999, 0.5946], ["Si", 0.1679, 0.8359, 0.5933], ["Si", 0.9958, 0.9993, 0.594], ["Si", 0.1675, 0.3337, 0.5948], ["Si", 0.3342, 0.6695, 0.5926], ["Si", 0.3313, 0.1647, 0.5959], ["Si", 0.5, 0.5001, 0.5931], ["Si", 0.6639, 0.8288, 0.5911], ["Si", 0.5044, 0.0033, 0.5917], ["Si", 0.6684, 0.3383, 0.5938], ["Si", 0.8359, 0.6661, 0.5925], ["Si", 0.8323, 0.1647, 0.5945], ["C", 0.1663, 0.6675, 0.5803], ["C", 0.3347, 0.0013, 0.5799], ["C", 0.1653, 0.1664, 0.5812], ["C", 0.333, 0.5011, 0.5805], ["C", 0.4991, 0.8333, 0.5788], ["C", 0.4982, 0.3317, 0.5807], ["C", 0.6677, 0.6641, 0.5789], ["C", 0.8314, 0.9999, 0.5796], ["C", 0.6702, 0.1711, 0.5803], ["C", 0.8374, 0.5003, 0.5798], ["C", 0.0014, 0.8356, 0.5804], ["C", 0.9999, 0.3318, 0.5811], ["Si", 0.1662, 0.6667, 0.5391], ["Si", 0.3334, 0.0006, 0.5391], ["Si", 0.1665, 0.1668, 0.5398], ["Si", 0.333, 0.4999, 0.5392], ["Si", 0.4993, 0.833, 0.5384], ["Si", 0.4993, 0.3326, 0.5395], ["Si", 0.6668, 0.6658, 0.5386], ["Si", 0.8335, 0.0006, 0.5389], ["Si", 0.6677, 0.1679, 0.5391], ["Si", 0.8342, 0.4998, 0.5391], ["Si", 0.0004, 0.834, 0.5392], ["Si", 0.9997, 0.3327, 0.5396], ["C", 0.1667, 0.5, 0.5256], ["C", 0.3333, 0.8333, 0.5256], ["C", 0.1667, 1.0, 0.5256], ["C", 0.3333, 0.3333, 0.5256], ["C", 0.5, 0.6667, 0.5256], ["C", 0.5, 0.1667, 0.5256], ["C", 0.6667, 0.5, 0.5256], ["C", 0.8333, 0.8333, 0.5256], ["C", 0.6667, 1.0, 0.5256], ["C", 0.8333, 0.3333, 0.5256], ["C", 0.0, 0.6667, 0.5256], ["C", 0.0, 0.1667, 0.5256], ["Si", 0.1667, 0.5, 0.4845], ["Si", 0.3333, 0.8333, 0.4845], ["Si", 0.1667, 1.0, 0.4845], ["Si", 0.3333, 0.3333, 0.4845], ["Si", 0.5, 0.6667, 0.4845], ["Si", 0.5, 0.1667, 0.4845], ["Si", 0.6667, 0.5, 0.4845], ["Si", 0.8333, 0.8333, 0.4845], ["Si", 0.6667, 1.0, 0.4845], ["Si", 0.8333, 0.3333, 0.4845], ["Si", 0.0, 0.6667, 0.4845], ["Si", 0.0, 0.1667, 0.4845], ["C", 0.1667, 0.6667, 0.4709], ["C", 0.3333, 0.0, 0.4709], ["C", 0.1667, 0.1667, 0.4709], ["C", 0.3333, 0.5, 0.4709], ["C", 0.5, 0.8333, 0.4709], ["C", 0.5, 0.3333, 0.4709], ["C", 0.6667, 0.6667, 0.4709], ["C", 0.8333, 0.0, 0.4709], ["C", 0.6667, 0.1667, 0.4709], ["C", 0.8333, 0.5, 0.4709], ["C", 0.0, 0.8333, 0.4709], ["C", 0.0, 0.3333, 0.4709], ["Si", 0.1667, 0.6667, 0.43], ["Si", 0.3333, 0.0, 0.43], ["Si", 0.1667, 0.1667, 0.43], ["Si", 0.3333, 0.5, 0.43], ["Si", 0.5, 0.8333, 0.43], ["Si", 0.5, 0.3333, 0.43], ["Si", 0.6667, 0.6667, 0.43], ["Si", 0.8333, 0.0, 0.43], ["Si", 0.6667, 0.1667, 0.43], ["Si", 0.8333, 0.5, 0.43], ["Si", 0.0, 0.8333, 0.43], ["Si", 0.0, 0.3333, 0.43], ["C", 1.0, 0.5, 0.4165], ["C", 0.1667, 0.8333, 0.4165], ["C", 0.0, 0.0, 0.4165], ["C", 0.1667, 0.3333, 0.4165], ["C", 0.3333, 0.6667, 0.4165], ["C", 0.3333, 0.1667, 0.4165], ["C", 0.5, 0.5, 0.4165], ["C", 0.6667, 0.8333, 0.4165], ["C", 0.5, 1.0, 0.4165], ["C", 0.6667, 0.3333, 0.4165], ["C", 0.8333, 0.6667, 0.4165], ["C", 0.8333, 0.1667, 0.4165], ["Si", 1.0, 0.5, 0.3755], ["Si", 0.1667, 0.8333, 0.3755], ["Si", 0.0, 0.0, 0.3755], ["Si", 0.1667, 0.3333, 0.3755], ["Si", 0.3333, 0.6667, 0.3755], ["Si", 0.3333, 0.1667, 0.3755], ["Si", 0.5, 0.5, 0.3755], ["Si", 0.6667, 0.8333, 0.3755], ["Si", 0.5, 1.0, 0.3755], ["Si", 0.6667, 0.3333, 0.3755], ["Si", 0.8333, 0.6667, 0.3755], ["Si", 0.8333, 0.1667, 0.3755], ["C", 0.1667, 0.6667, 0.3618], ["C", 0.3333, 0.0, 0.3618], ["C", 0.1667, 0.1667, 0.3618], ["C", 0.3333, 0.5, 0.3618], ["C", 0.5, 0.8333, 0.3618], ["C", 0.5, 0.3333, 0.3618], ["C", 0.6667, 0.6667, 0.3618], ["C", 0.8333, 0.0, 0.3618], ["C", 0.6667, 0.1667, 0.3618], ["C", 0.8333, 0.5, 0.3618], ["C", 0.0, 0.8333, 0.3618], ["C", 0.0, 0.3333, 0.3618], ["H", 0.1667, 0.6667, 0.3386], ["H", 0.3333, 0.0, 0.3386], ["H", 0.1667, 0.1667, 0.3386], ["H", 0.3333, 0.5, 0.3386], ["H", 0.5, 0.8333, 0.3386], ["H", 0.5, 0.3333, 0.3386], ["H", 0.6667, 0.6667, 0.3386], ["H", 0.8333, 0.0, 0.3386], ["H", 0.6667, 0.1667, 0.3386], ["H", 0.8333, 0.5, 0.3386], ["H", 0.0, 0.8333, 0.3386], ["H", 0.0, 0.3333, 0.3386], ["Si", 0.997, 0.5055, 0.9991], ["Si", 0.1646, 0.8369, 0.9992], ["Si", 0.0005, 0.0067, 0.9983], ["Si", 0.1656, 0.34, 0.9989], ["Si", 0.3346, 0.6703, 0.9992], ["Si", 0.3319, 0.1739, 0.0006], ["Si", 0.4977, 0.5062, 0.9988], ["Si", 0.6682, 0.8397, 0.9997], ["Si", 0.4934, 0.0031, 0.0006], ["Si", 0.6666, 0.3402, 0.0012], ["Si", 0.8301, 0.6721, 0.9996], ["Si", 0.8329, 0.1687, 0.0003], ["C", 0.1658, 0.6702, 0.0128], ["C", 0.3292, 0.0037, 0.014], ["C", 0.1645, 0.1717, 0.0133], ["C", 0.3325, 0.5036, 0.0136], ["C", 0.5007, 0.8388, 0.013], ["C", 0.4999, 0.3398, 0.0133], ["C", 0.6645, 0.6714, 0.0134], ["C", 0.8341, 0.0038, 0.0135], ["C", 0.665, 0.1699, 0.0133], ["C", 0.8327, 0.506, 0.0139], ["C", 0.9987, 0.8381, 0.0125], ["C", 0.9973, 0.3378, 0.0128], ["Si", 0.1665, 0.6671, 0.054], ["Si", 0.3322, 0.0002, 0.0546], ["Si", 0.1659, 0.1674, 0.0542], ["Si", 0.3332, 0.5004, 0.0542], ["Si", 0.5002, 0.834, 0.0542], ["Si", 0.4999, 0.3348, 0.0544], ["Si", 0.6661, 0.6674, 0.0543], ["Si", 0.8337, 0.0005, 0.0544], ["Si", 0.6665, 0.167, 0.0545], ["Si", 0.8336, 0.5013, 0.0546], ["Si", 0.9999, 0.8344, 0.0539], ["Si", 0.9998, 0.3343, 0.0541], ["C", 0.1667, 0.5, 0.0681], ["C", 0.3333, 0.8333, 0.0681], ["C", 0.1667, 1.0, 0.0681], ["C", 0.3333, 0.3333, 0.0681], ["C", 0.5, 0.6667, 0.0681], ["C", 0.5, 0.1667, 0.0681], ["C", 0.6667, 0.5, 0.0681], ["C", 0.8333, 0.8333, 0.0681], ["C", 0.6667, 1.0, 0.0681], ["C", 0.8333, 0.3333, 0.0681], ["C", 0.0, 0.6667, 0.0681], ["C", 0.0, 0.1667, 0.0681], ["Si", 0.1667, 0.5, 0.1091], ["Si", 0.3333, 0.8333, 0.1091], ["Si", 0.1667, 1.0, 0.1091], ["Si", 0.3333, 0.3333, 0.1091], ["Si", 0.5, 0.6667, 0.1091], ["Si", 0.5, 0.1667, 0.1091], ["Si", 0.6667, 0.5, 0.1091], ["Si", 0.8333, 0.8333, 0.1091], ["Si", 0.6667, 1.0, 0.1091], ["Si", 0.8333, 0.3333, 0.1091], ["Si", 0.0, 0.6667, 0.1091], ["Si", 0.0, 0.1667, 0.1091], ["C", 0.1667, 0.6667, 0.1227], ["C", 0.3333, 0.0, 0.1227], ["C", 0.1667, 0.1667, 0.1227], ["C", 0.3333, 0.5, 0.1227], ["C", 0.5, 0.8333, 0.1227], ["C", 0.5, 0.3333, 0.1227], ["C", 0.6667, 0.6667, 0.1227], ["C", 0.8333, 0.0, 0.1227], ["C", 0.6667, 0.1667, 0.1227], ["C", 0.8333, 0.5, 0.1227], ["C", 0.0, 0.8333, 0.1227], ["C", 0.0, 0.3333, 0.1227], ["Si", 0.1667, 0.6667, 0.1636], ["Si", 0.3333, 0.0, 0.1636], ["Si", 0.1667, 0.1667, 0.1636], ["Si", 0.3333, 0.5, 0.1636], ["Si", 0.5, 0.8333, 0.1636], ["Si", 0.5, 0.3333, 0.1636], ["Si", 0.6667, 0.6667, 0.1636], ["Si", 0.8333, 0.0, 0.1636], ["Si", 0.6667, 0.1667, 0.1636], ["Si", 0.8333, 0.5, 0.1636], ["Si", 0.0, 0.8333, 0.1636], ["Si", 0.0, 0.3333, 0.1636], ["C", 1.0, 0.5, 0.1771], ["C", 0.1667, 0.8333, 0.1771], ["C", 0.0, 0.0, 0.1771], ["C", 0.1667, 0.3333, 0.1771], ["C", 0.3333, 0.6667, 0.1771], ["C", 0.3333, 0.1667, 0.1771], ["C", 0.5, 0.5, 0.1771], ["C", 0.6667, 0.8333, 0.1771], ["C", 0.5, 1.0, 0.1771], ["C", 0.6667, 0.3333, 0.1771], ["C", 0.8333, 0.6667, 0.1771], ["C", 0.8333, 0.1667, 0.1771], ["Si", 1.0, 0.5, 0.2182], ["Si", 0.1667, 0.8333, 0.2182], ["Si", 0.0, 0.0, 0.2182], ["Si", 0.1667, 0.3333, 0.2182], ["Si", 0.3333, 0.6667, 0.2182], ["Si", 0.3333, 0.1667, 0.2182], ["Si", 0.5, 0.5, 0.2182], ["Si", 0.6667, 0.8333, 0.2182], ["Si", 0.5, 1.0, 0.2182], ["Si", 0.6667, 0.3333, 0.2182], ["Si", 0.8333, 0.6667, 0.2182], ["Si", 0.8333, 0.1667, 0.2182], ["C", 0.1667, 0.6667, 0.2318], ["C", 0.3333, 0.0, 0.2318], ["C", 0.1667, 0.1667, 0.2318], ["C", 0.3333, 0.5, 0.2318], ["C", 0.5, 0.8333, 0.2318], ["C", 0.5, 0.3333, 0.2318], ["C", 0.6667, 0.6667, 0.2318], ["C", 0.8333, 0.0, 0.2318], ["C", 0.6667, 0.1667, 0.2318], ["C", 0.8333, 0.5, 0.2318], ["C", 0.0, 0.8333, 0.2318], ["C", 0.0, 0.3333, 0.2318], ["H", 0.1667, 0.6667, 0.255], ["H", 0.3333, 0.0, 0.255], ["H", 0.1667, 0.1667, 0.255], ["H", 0.3333, 0.5, 0.255], ["H", 0.5, 0.8333, 0.255], ["H", 0.5, 0.3333, 0.255], ["H", 0.6667, 0.6667, 0.255], ["H", 0.8333, 0.0, 0.255], ["H", 0.6667, 0.1667, 0.255], ["H", 0.8333, 0.5, 0.255], ["H", 0.0, 0.8333, 0.255], ["H", 0.0, 0.3333, 0.255], ["O", 0.6784, 0.0237, 0.9155], ["O", 0.2944, 0.8616, 0.9118], ["O", 0.8796, 0.757, 0.7493], ["Dy", 0.0367, 0.7249, 0.7771], ["Hf", 0.1771, 0.8052, 0.712], ["Hf", 0.8387, 0.839, 0.7134], ["O", 0.4816, 0.8632, 0.7359], ["O", 0.0598, 0.6174, 0.7343], ["Dy", 0.4503, 0.2496, 0.8787], ["Dy", 0.0874, 0.0097, 0.8266], ["Hf", 0.3504, 0.871, 0.6508], ["O", 0.5471, 0.0883, 0.861], ["O", 0.342, 0.6752, 0.9645], ["O", 0.87, 0.034, 0.8094], ["O", 0.5056, 0.506, 0.6285], ["O", 0.1881, 0.6479, 0.7932], ["O", 0.6722, 0.5482, 0.9139], ["O", 0.3275, 0.6791, 0.6292], ["O", 0.522, 0.1438, 0.7322], ["Hf", 0.0352, 0.4143, 0.7325], ["Hf", 0.4841, 0.9283, 0.8931], ["O", 0.6008, 0.7014, 0.7881], ["O", 0.68, 0.3583, 0.6291], ["Dy", 0.7109, 0.339, 0.8202], ["Dy", 0.3509, 0.1231, 0.769], ["Dy", 0.824, 0.3357, 0.6596], ["O", 0.8254, 0.1532, 0.6313], ["O", 0.6813, 0.8458, 0.9635], ["O", 0.2999, 0.0928, 0.8479], ["O", 0.8206, 0.1534, 0.9642], ["O", 0.2622, 0.4826, 0.8351], ["O", 0.1501, 0.1168, 0.7842], ["Hf", 0.3753, 0.5915, 0.8715], ["Hf", 0.8595, 0.017, 0.9322], ["Dy", 0.9579, 0.3788, 0.8883], ["O", 0.9759, 0.9935, 0.6296], ["O", 0.4494, 0.3626, 0.7506], ["O", 0.3285, 0.99, 0.6827], ["Hf", 0.3239, 0.3854, 0.7216], ["Dy", 0.1848, 0.6562, 0.934], ["O", 0.6776, 0.3442, 0.9653], ["O", 0.986, 0.1926, 0.9075], ["O", 0.1693, 0.8428, 0.9633], ["O", 0.6529, 0.1561, 0.6835], ["O", 0.4801, 0.727, 0.9077], ["Hf", 0.7865, 0.9619, 0.6546], ["O", 0.6472, 0.4296, 0.853], ["O", 0.1888, 0.5015, 0.8993], ["O", 0.2421, 0.1272, 0.9089], ["Hf", 0.3967, 0.9734, 0.8303], ["O", 0.988, 0.5169, 0.9634], ["O", 0.119, 0.2764, 0.73], ["O", 0.8079, 0.5177, 0.7886], ["O", 0.9364, 0.0255, 0.6856], ["Hf", 0.6592, 0.1675, 0.9417], ["O", 0.3167, 0.5672, 0.7376], ["Hf", 0.4704, 0.7145, 0.7062], ["O", 0.506, 0.1507, 0.8021], ["O", 0.4896, 0.1244, 0.9144], ["O", 0.6151, 0.9047, 0.6854], ["O", 0.6569, 0.8198, 0.6259], ["Hf", 0.6934, 0.844, 0.8199], ["O", 0.5001, 0.5201, 0.9634], ["O", 0.5883, 0.707, 0.8538], ["Dy", 0.2177, 0.3109, 0.9227], ["O", 0.3611, 0.5155, 0.6838], ["O", 0.8369, 0.6571, 0.6277], ["O", 0.3155, 0.1494, 0.6307], ["Hf", 0.821, 0.5199, 0.9361], ["Hf", 0.0993, 0.4637, 0.8137], ["O", 0.7904, 0.8321, 0.9104], ["O", 0.033, 0.356, 0.7771], ["O", 0.2828, 0.7188, 0.6842], ["O", 0.9288, 0.3927, 0.8401], ["Dy", 0.7502, 0.6545, 0.8708], ["O", 0.743, 0.7504, 0.6739], ["O", 0.9749, 0.5923, 0.9059], ["O", 0.4823, 0.016, 0.965], ["O", 0.8372, 0.2506, 0.7335], ["O", 0.1969, 0.8995, 0.8072], ["O", 0.6583, 0.4148, 0.6837], ["O", 0.0326, 0.8453, 0.6956], ["O", 0.1741, 0.3488, 0.6306], ["Hf", 0.6068, 0.6802, 0.9342], ["O", 0.818, 0.666, 0.9642], ["O", 0.1631, 0.348, 0.9642], ["O", 0.1789, 0.842, 0.6294], ["O", 0.5303, 0.8956, 0.8091], ["Dy", 0.6648, 0.5717, 0.763], ["O", 0.3726, 0.7989, 0.8588], ["Hf", 0.6615, 0.0589, 0.7213], ["Hf", 0.2963, 0.0241, 0.937], ["Dy", 0.4124, 0.7336, 0.7761], ["O", 0.9951, 0.0145, 0.9628], ["O", 0.0353, 0.4211, 0.6866], ["Dy", 0.1462, 0.0494, 0.665], ["O", 0.7924, 0.9758, 0.7366], ["O", 0.5133, 0.0004, 0.6271], ["O", 0.0166, 0.4937, 0.6306], ["O", 0.7715, 0.3289, 0.9141], ["O", 0.8682, 0.809, 0.835], ["O", 0.6142, 0.668, 0.7234], ["O", 0.2208, 0.9073, 0.748], ["Dy", 0.9648, 0.1255, 0.7678], ["Hf", 0.4984, 0.2089, 0.6945], ["O", 0.3195, 0.2324, 0.6942], ["Hf", 0.1977, 0.5041, 0.6573], ["Hf", 0.6716, 0.5605, 0.6538], ["O", 0.3938, 0.427, 0.8877], ["O", 0.3307, 0.1795, 0.9655]]}, "structure_after_r2scan": {"lattice_angstrom": [[9.228, 5.328, 0.0], [-9.228, 5.328, 0.0], [0.0, 0.0, 46.165]], "sites_fractional": [["Si", 0.0027, 0.4961, 0.5951], ["Si", 0.1685, 0.8329, 0.5936], ["Si", 0.9963, 0.9957, 0.5939], ["Si", 0.1673, 0.3294, 0.5944], ["Si", 0.3335, 0.6644, 0.5925], ["Si", 0.3307, 0.1613, 0.5959], ["Si", 0.5005, 0.4971, 0.5932], ["Si", 0.6634, 0.8261, 0.5916], ["Si", 0.5034, 0.0001, 0.5921], ["Si", 0.6685, 0.3349, 0.5938], ["Si", 0.8353, 0.6625, 0.5928], ["Si", 0.8325, 0.1603, 0.5948], ["C", 0.166, 0.6644, 0.5806], ["C", 0.3346, 0.9984, 0.5801], ["C", 0.1652, 0.163, 0.581], ["C", 0.3332, 0.4976, 0.5804], ["C", 0.4987, 0.8305, 0.5791], ["C", 0.4984, 0.3289, 0.5808], ["C", 0.6676, 0.6622, 0.5791], ["C", 0.8315, 0.9963, 0.5798], ["C", 0.6699, 0.1676, 0.5807], ["C", 0.8374, 0.4975, 0.58], ["C", 0.0016, 0.8321, 0.5806], ["C", 0.9995, 0.3286, 0.5812], ["Si", 0.166, 0.6661, 0.5393], ["Si", 0.3333, 1.0, 0.5392], ["Si", 0.1663, 0.166, 0.5397], ["Si", 0.3333, 0.4994, 0.5392], ["Si", 0.4992, 0.8325, 0.5386], ["Si", 0.4994, 0.332, 0.5396], ["Si", 0.6668, 0.6655, 0.5387], ["Si", 0.8334, 1.0, 0.539], ["Si", 0.6677, 0.1673, 0.5393], ["Si", 0.8344, 0.4993, 0.5392], ["Si", 0.0005, 0.8333, 0.5393], ["Si", 0.9994, 0.3321, 0.5397], ["C", 0.1667, 0.5, 0.5256], ["C", 0.3333, 0.8333, 0.5256], ["C", 0.1667, 1.0, 0.5256], ["C", 0.3333, 0.3333, 0.5256], ["C", 0.5, 0.6667, 0.5256], ["C", 0.5, 0.1667, 0.5256], ["C", 0.6667, 0.5, 0.5256], ["C", 0.8333, 0.8333, 0.5256], ["C", 0.6667, 1.0, 0.5256], ["C", 0.8333, 0.3333, 0.5256], ["C", 0.0, 0.6667, 0.5256], ["C", 0.0, 0.1667, 0.5256], ["Si", 0.1667, 0.5, 0.4845], ["Si", 0.3333, 0.8333, 0.4845], ["Si", 0.1667, 1.0, 0.4845], ["Si", 0.3333, 0.3333, 0.4845], ["Si", 0.5, 0.6667, 0.4845], ["Si", 0.5, 0.1667, 0.4845], ["Si", 0.6667, 0.5, 0.4845], ["Si", 0.8333, 0.8333, 0.4845], ["Si", 0.6667, 1.0, 0.4845], ["Si", 0.8333, 0.3333, 0.4845], ["Si", 0.0, 0.6667, 0.4845], ["Si", 0.0, 0.1667, 0.4845], ["C", 0.1667, 0.6667, 0.4709], ["C", 0.3333, 0.0, 0.4709], ["C", 0.1667, 0.1667, 0.4709], ["C", 0.3333, 0.5, 0.4709], ["C", 0.5, 0.8333, 0.4709], ["C", 0.5, 0.3333, 0.4709], ["C", 0.6667, 0.6667, 0.4709], ["C", 0.8333, 0.0, 0.4709], ["C", 0.6667, 0.1667, 0.4709], ["C", 0.8333, 0.5, 0.4709], ["C", 0.0, 0.8333, 0.4709], ["C", 0.0, 0.3333, 0.4709], ["Si", 0.1667, 0.6667, 0.43], ["Si", 0.3333, 0.0, 0.43], ["Si", 0.1667, 0.1667, 0.43], ["Si", 0.3333, 0.5, 0.43], ["Si", 0.5, 0.8333, 0.43], ["Si", 0.5, 0.3333, 0.43], ["Si", 0.6667, 0.6667, 0.43], ["Si", 0.8333, 0.0, 0.43], ["Si", 0.6667, 0.1667, 0.43], ["Si", 0.8333, 0.5, 0.43], ["Si", 0.0, 0.8333, 0.43], ["Si", 0.0, 0.3333, 0.43], ["C", 1.0, 0.5, 0.4165], ["C", 0.1667, 0.8333, 0.4165], ["C", 0.0, 0.0, 0.4165], ["C", 0.1667, 0.3333, 0.4165], ["C", 0.3333, 0.6667, 0.4165], ["C", 0.3333, 0.1667, 0.4165], ["C", 0.5, 0.5, 0.4165], ["C", 0.6667, 0.8333, 0.4165], ["C", 0.5, 1.0, 0.4165], ["C", 0.6667, 0.3333, 0.4165], ["C", 0.8333, 0.6667, 0.4165], ["C", 0.8333, 0.1667, 0.4165], ["Si", 1.0, 0.5, 0.3755], ["Si", 0.1667, 0.8333, 0.3755], ["Si", 0.0, 0.0, 0.3755], ["Si", 0.1667, 0.3333, 0.3755], ["Si", 0.3333, 0.6667, 0.3755], ["Si", 0.3333, 0.1667, 0.3755], ["Si", 0.5, 0.5, 0.3755], ["Si", 0.6667, 0.8333, 0.3755], ["Si", 0.5, 1.0, 0.3755], ["Si", 0.6667, 0.3333, 0.3755], ["Si", 0.8333, 0.6667, 0.3755], ["Si", 0.8333, 0.1667, 0.3755], ["C", 0.1667, 0.6667, 0.3618], ["C", 0.3333, 0.0, 0.3618], ["C", 0.1667, 0.1667, 0.3618], ["C", 0.3333, 0.5, 0.3618], ["C", 0.5, 0.8333, 0.3618], ["C", 0.5, 0.3333, 0.3618], ["C", 0.6667, 0.6667, 0.3618], ["C", 0.8333, 0.0, 0.3618], ["C", 0.6667, 0.1667, 0.3618], ["C", 0.8333, 0.5, 0.3618], ["C", 0.0, 0.8333, 0.3618], ["C", 0.0, 0.3333, 0.3618], ["H", 0.1667, 0.6667, 0.3386], ["H", 0.3333, 0.0, 0.3386], ["H", 0.1667, 0.1667, 0.3386], ["H", 0.3333, 0.5, 0.3386], ["H", 0.5, 0.8333, 0.3386], ["H", 0.5, 0.3333, 0.3386], ["H", 0.6667, 0.6667, 0.3386], ["H", 0.8333, 0.0, 0.3386], ["H", 0.6667, 0.1667, 0.3386], ["H", 0.8333, 0.5, 0.3386], ["H", 0.0, 0.8333, 0.3386], ["H", 0.0, 0.3333, 0.3386], ["Si", 0.9985, 0.5036, 0.9999], ["Si", 0.1651, 0.8336, 0.9994], ["Si", 0.0019, 0.0048, 0.999], ["Si", 0.1665, 0.3391, 0.9991], ["Si", 0.3367, 0.6692, 0.9999], ["Si", 0.3316, 0.1711, 0.0002], ["Si", 0.4977, 0.5031, 0.999], ["Si", 0.6693, 0.8372, 0.9999], ["Si", 0.4945, 0.0015, 0.0011], ["Si", 0.6676, 0.3369, 0.0011], ["Si", 0.8294, 0.6684, 0.9995], ["Si", 0.8337, 0.166, 0.0007], ["C", 0.1671, 0.6684, 0.0132], ["C", 0.3294, 0.0019, 0.0139], ["C", 0.1659, 0.1709, 0.0133], ["C", 0.3334, 0.5019, 0.0138], ["C", 0.5023, 0.838, 0.0133], ["C", 0.5003, 0.3367, 0.0129], ["C", 0.6648, 0.6688, 0.0134], ["C", 0.835, 0.0017, 0.0138], ["C", 0.666, 0.1679, 0.0135], ["C", 0.8329, 0.5037, 0.0138], ["C", 0.9987, 0.835, 0.0123], ["C", 0.9979, 0.3357, 0.0129], ["Si", 0.1666, 0.6668, 0.0542], ["Si", 0.3321, 0.9999, 0.0546], ["Si", 0.1663, 0.1673, 0.0542], ["Si", 0.3334, 0.5, 0.0543], ["Si", 0.5006, 0.834, 0.0543], ["Si", 0.4998, 0.3341, 0.0542], ["Si", 0.666, 0.6669, 0.0543], ["Si", 0.8338, 0.0, 0.0545], ["Si", 0.6666, 0.1667, 0.0546], ["Si", 0.8334, 0.5008, 0.0546], ["Si", 0.9997, 0.8336, 0.0539], ["Si", 0.9998, 0.3338, 0.0542], ["C", 0.1667, 0.5, 0.0681], ["C", 0.3333, 0.8333, 0.0681], ["C", 0.1667, 1.0, 0.0681], ["C", 0.3333, 0.3333, 0.0681], ["C", 0.5, 0.6667, 0.0681], ["C", 0.5, 0.1667, 0.0681], ["C", 0.6667, 0.5, 0.0681], ["C", 0.8333, 0.8333, 0.0681], ["C", 0.6667, 1.0, 0.0681], ["C", 0.8333, 0.3333, 0.0681], ["C", 0.0, 0.6667, 0.0681], ["C", 0.0, 0.1667, 0.0681], ["Si", 0.1667, 0.5, 0.1091], ["Si", 0.3333, 0.8333, 0.1091], ["Si", 0.1667, 1.0, 0.1091], ["Si", 0.3333, 0.3333, 0.1091], ["Si", 0.5, 0.6667, 0.1091], ["Si", 0.5, 0.1667, 0.1091], ["Si", 0.6667, 0.5, 0.1091], ["Si", 0.8333, 0.8333, 0.1091], ["Si", 0.6667, 1.0, 0.1091], ["Si", 0.8333, 0.3333, 0.1091], ["Si", 0.0, 0.6667, 0.1091], ["Si", 0.0, 0.1667, 0.1091], ["C", 0.1667, 0.6667, 0.1227], ["C", 0.3333, 0.0, 0.1227], ["C", 0.1667, 0.1667, 0.1227], ["C", 0.3333, 0.5, 0.1227], ["C", 0.5, 0.8333, 0.1227], ["C", 0.5, 0.3333, 0.1227], ["C", 0.6667, 0.6667, 0.1227], ["C", 0.8333, 0.0, 0.1227], ["C", 0.6667, 0.1667, 0.1227], ["C", 0.8333, 0.5, 0.1227], ["C", 0.0, 0.8333, 0.1227], ["C", 0.0, 0.3333, 0.1227], ["Si", 0.1667, 0.6667, 0.1636], ["Si", 0.3333, 0.0, 0.1636], ["Si", 0.1667, 0.1667, 0.1636], ["Si", 0.3333, 0.5, 0.1636], ["Si", 0.5, 0.8333, 0.1636], ["Si", 0.5, 0.3333, 0.1636], ["Si", 0.6667, 0.6667, 0.1636], ["Si", 0.8333, 0.0, 0.1636], ["Si", 0.6667, 0.1667, 0.1636], ["Si", 0.8333, 0.5, 0.1636], ["Si", 0.0, 0.8333, 0.1636], ["Si", 0.0, 0.3333, 0.1636], ["C", 1.0, 0.5, 0.1771], ["C", 0.1667, 0.8333, 0.1771], ["C", 0.0, 0.0, 0.1771], ["C", 0.1667, 0.3333, 0.1771], ["C", 0.3333, 0.6667, 0.1771], ["C", 0.3333, 0.1667, 0.1771], ["C", 0.5, 0.5, 0.1771], ["C", 0.6667, 0.8333, 0.1771], ["C", 0.5, 1.0, 0.1771], ["C", 0.6667, 0.3333, 0.1771], ["C", 0.8333, 0.6667, 0.1771], ["C", 0.8333, 0.1667, 0.1771], ["Si", 1.0, 0.5, 0.2182], ["Si", 0.1667, 0.8333, 0.2182], ["Si", 0.0, 0.0, 0.2182], ["Si", 0.1667, 0.3333, 0.2182], ["Si", 0.3333, 0.6667, 0.2182], ["Si", 0.3333, 0.1667, 0.2182], ["Si", 0.5, 0.5, 0.2182], ["Si", 0.6667, 0.8333, 0.2182], ["Si", 0.5, 1.0, 0.2182], ["Si", 0.6667, 0.3333, 0.2182], ["Si", 0.8333, 0.6667, 0.2182], ["Si", 0.8333, 0.1667, 0.2182], ["C", 0.1667, 0.6667, 0.2318], ["C", 0.3333, 0.0, 0.2318], ["C", 0.1667, 0.1667, 0.2318], ["C", 0.3333, 0.5, 0.2318], ["C", 0.5, 0.8333, 0.2318], ["C", 0.5, 0.3333, 0.2318], ["C", 0.6667, 0.6667, 0.2318], ["C", 0.8333, 0.0, 0.2318], ["C", 0.6667, 0.1667, 0.2318], ["C", 0.8333, 0.5, 0.2318], ["C", 0.0, 0.8333, 0.2318], ["C", 0.0, 0.3333, 0.2318], ["H", 0.1667, 0.6667, 0.255], ["H", 0.3333, 0.0, 0.255], ["H", 0.1667, 0.1667, 0.255], ["H", 0.3333, 0.5, 0.255], ["H", 0.5, 0.8333, 0.255], ["H", 0.5, 0.3333, 0.255], ["H", 0.6667, 0.6667, 0.255], ["H", 0.8333, 0.0, 0.255], ["H", 0.6667, 0.1667, 0.255], ["H", 0.8333, 0.5, 0.255], ["H", 0.0, 0.8333, 0.255], ["H", 0.0, 0.3333, 0.255], ["O", 0.6829, 0.0134, 0.916], ["O", 0.3035, 0.8475, 0.913], ["O", 0.8799, 0.7264, 0.7485], ["Dy", 0.0382, 0.6975, 0.7771], ["Hf", 0.1767, 0.7783, 0.7121], ["Hf", 0.8389, 0.8117, 0.7128], ["O", 0.4869, 0.8359, 0.7369], ["O", 0.0637, 0.5914, 0.7349], ["Dy", 0.4477, 0.2255, 0.8781], ["Dy", 0.0901, 0.98, 0.8259], ["Hf", 0.3519, 0.8551, 0.6506], ["O", 0.5511, 0.0686, 0.8606], ["O", 0.3486, 0.6757, 0.9653], ["O", 0.8736, 0.0066, 0.809], ["O", 0.5069, 0.5001, 0.6286], ["O", 0.1899, 0.6226, 0.7938], ["O", 0.6806, 0.5384, 0.9137], ["O", 0.3262, 0.6675, 0.6291], ["O", 0.5258, 0.1161, 0.7333], ["Hf", 0.0424, 0.3888, 0.7326], ["Hf", 0.4901, 0.9117, 0.8937], ["O", 0.6004, 0.6669, 0.7881], ["O", 0.6816, 0.3532, 0.6294], ["Dy", 0.7148, 0.3117, 0.8207], ["Dy", 0.353, 0.0941, 0.7692], ["Dy", 0.8241, 0.3218, 0.6597], ["O", 0.8264, 0.1452, 0.6316], ["O", 0.6861, 0.841, 0.9638], ["O", 0.2996, 0.0629, 0.848], ["O", 0.8218, 0.1477, 0.9647], ["O", 0.2671, 0.4643, 0.8358], ["O", 0.1531, 0.0894, 0.784], ["Hf", 0.3809, 0.573, 0.8727], ["Hf", 0.8647, 0.0099, 0.9329], ["Dy", 0.967, 0.3666, 0.8891], ["O", 0.9777, 0.9857, 0.6297], ["O", 0.4538, 0.3334, 0.7491], ["O", 0.3328, 0.9688, 0.6836], ["Hf", 0.3292, 0.3611, 0.7205], ["Dy", 0.1893, 0.6408, 0.9348], ["O", 0.6814, 0.3372, 0.9651], ["O", 0.997, 0.1871, 0.9091], ["O", 0.1712, 0.835, 0.9635], ["O", 0.6617, 0.1391, 0.6849], ["O", 0.4912, 0.7144, 0.9076], ["Hf", 0.7936, 0.9508, 0.6547], ["O", 0.6477, 0.4041, 0.8526], ["O", 0.199, 0.4901, 0.9002], ["O", 0.2469, 0.1117, 0.9087], ["Hf", 0.4015, 0.9483, 0.8305], ["O", 0.9918, 0.5152, 0.9641], ["O", 0.1254, 0.251, 0.7297], ["O", 0.812, 0.4909, 0.789], ["O", 0.9414, 0.0016, 0.6861], ["Hf", 0.6632, 0.16, 0.9416], ["O", 0.3156, 0.5398, 0.7372], ["Hf", 0.4734, 0.6913, 0.706], ["O", 0.5104, 0.1249, 0.8021], ["O", 0.4945, 0.1122, 0.9138], ["O", 0.6213, 0.8854, 0.6867], ["O", 0.6544, 0.8176, 0.6265], ["Hf", 0.6974, 0.8147, 0.8191], ["O", 0.5006, 0.513, 0.9634], ["O", 0.5952, 0.6856, 0.8537], ["Dy", 0.2287, 0.2965, 0.925], ["O", 0.3599, 0.4928, 0.6833], ["O", 0.8342, 0.6507, 0.6279], ["O", 0.3138, 0.1435, 0.6306], ["Hf", 0.8283, 0.5108, 0.9363], ["Hf", 0.1028, 0.4393, 0.8142], ["O", 0.8024, 0.8265, 0.9114], ["O", 0.043, 0.3311, 0.7777], ["O", 0.2856, 0.6988, 0.6842], ["O", 0.9333, 0.3713, 0.8408], ["Dy", 0.7518, 0.6263, 0.8698], ["O", 0.7389, 0.7283, 0.6737], ["O", 0.9825, 0.5795, 0.9061], ["O", 0.4843, 0.0154, 0.9654], ["O", 0.845, 0.2217, 0.7355], ["O", 0.2028, 0.8755, 0.8065], ["O", 0.6592, 0.3941, 0.6845], ["O", 0.0326, 0.8165, 0.6952], ["O", 0.1733, 0.3395, 0.6301], ["Hf", 0.6219, 0.6728, 0.935], ["O", 0.8127, 0.6563, 0.9639], ["O", 0.1653, 0.3499, 0.9643], ["O", 0.1817, 0.8383, 0.6302], ["O", 0.5332, 0.8653, 0.8091], ["Dy", 0.6679, 0.5417, 0.7624], ["O", 0.3769, 0.7792, 0.8595], ["Hf", 0.6662, 0.0339, 0.7222], ["Hf", 0.3025, 0.0118, 0.9376], ["Dy", 0.4138, 0.7014, 0.7763], ["O", 0.0004, 0.0131, 0.9634], ["O", 0.0348, 0.4002, 0.6869], ["Dy", 0.1493, 0.0251, 0.6643], ["O", 0.7955, 0.9469, 0.7371], ["O", 0.51, 0.996, 0.6277], ["O", 0.0159, 0.4868, 0.6312], ["O", 0.78, 0.3203, 0.9143], ["O", 0.8718, 0.7776, 0.8332], ["O", 0.6127, 0.6393, 0.7234], ["O", 0.2208, 0.8812, 0.7479], ["Dy", 0.9693, 0.101, 0.7674], ["Hf", 0.5031, 0.1863, 0.696], ["O", 0.3214, 0.2058, 0.6939], ["Hf", 0.1975, 0.4898, 0.6574], ["Hf", 0.6689, 0.5378, 0.6533], ["O", 0.4, 0.4091, 0.8882], ["O", 0.3276, 0.1722, 0.9647]]}, "definitions": "The barrier for holes is the channel's valence edge less the insulator's, and that for electrons is the insulator's conduction edge less the channel's. By our own rule, the glass's valence edge passes over one filled level for every 20 anions, which in oxides usually puts it 0.2 to 0.7 eV under the highest, and with nitrogen can put it further. Its conduction edge passes over up to as many empty levels that are spread over fewer than ten atoms.", "run_times": ["r²SCAN and HSE06 on the channel's crystal in our DFT code (8 atoms): 8 s on 16 vCPUs (Intel Xeon).", "melt, quench and vibrations of the glass with PET-MAD, 6 runs (98 atoms): 1,122 to 1,716 s each on 4 vCPUs (AMD EPYC, Intel Xeon).", "r²SCAN relaxation of the glass in our DFT code, 6 runs (98 atoms): 154 to 980 s each on 16 vCPUs (Intel Xeon).", "levels of the glass in our DFT code, once with HSE06 and twice with dielectric-dependent PBE0, 6 runs (98 atoms): 552 to 816 s each on 16 vCPUs (AMD EPYC, Intel Xeon).", "melt and quench of the insulator on the channel with PET-MAD, 10 runs (278 atoms): 768 to 1,799 s each on 16 vCPUs (AMD EPYC, Intel Xeon).", "r²SCAN relaxation of the stack in our DFT code, 10 runs (374 atoms): 291 to 615 s each on 16 vCPUs (AMD EPYC, Intel Xeon)."]}